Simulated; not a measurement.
{"formula": "K2Ag2ThTe4", "space_group": "C2/m", "property": "band gap under pressure", "method": {"name": "r²SCAN+rVV10, from cells of slightly less and more volume with the shape and atoms relaxed, at 0 K", "program": "dft", "known_error": "In our tests of r²SCAN on nine mostly stiff crystals without moments, the gap's dE/d ln V was on average 1.0 eV from the measured one and its dE/dP 7 meV per GPa, though a soft crystal's error per GPa can be many times that."}, "notes": ["The slopes leave out spin–orbit coupling, which can change them.", "The remaining notes are on the crystal's structure and ground state.", "r²SCAN+rVV10 puts Cu's and Ag's filled d levels too high, so such a compound's gap is typically 0.6 to 1.1 eV too narrow, and can close."], "values": {"gap_slope_with_pressure_meV_per_GPa": -84.3, "gap_slope_with_log_volume_eV": 2.44, "least_direct_gap_slope_with_log_volume_eV": 2.44, "hydrostatic_bulk_modulus_GPa": 29.0}, "structure": {"cell": {"a": 16.289, "b": 4.507, "c": 8.445, "beta": 110.47}, "sites": [["K", "4i", 0.1345, 0, 0.5722], ["Ag", "4i", 0.3143, 0, 0.007], ["Th", "2a", 0, 0, 0], ["Te", "4i", 0.2012, 0, 0.2083], ["Te", "4i", 0.4859, 0, 0.2498]], "relaxed_in": "r²SCAN+rVV10", "starting_structure": "a calculated one from the Alexandria database"}, "ground_state": {"method": "r²SCAN+rVV10", "program": "dft", "energy_above_hull_meV_per_atom": 0, "band_gap_eV": 0.88, "band_gap_with_spin_orbit_eV": 0.82, "magnetic_order": "none"}, "notes_on_the_results": {"notes": ["With 2% less and more volume (steps of 0.02 in ln V), and the shape and atoms relaxed, the pressure changes by +0.61 and −0.55 GPa, which is a bulk modulus of 29.0 GPa. Each 1% of volume changes a by 0.30%, b by 0.26% and c by 0.41%, and the angles too.", "The r²SCAN+rVV10 gap changes by −50 meV when squeezed and by +48 meV when stretched, so dE/d ln V is 2.44 eV and dE/dP is −84.3 meV per GPa.", "The gap stays direct, so the least direct gap has nearly the same slope."]}, "run_times": {"this_property": ["r²SCAN+rVV10 relaxation in a fixed cell, 7 runs (9 atoms, 144 k-points): from 7 s (1 step) to 14 s (5 steps) on 16 vCPUs (AMD EPYC), summing to 75 s.", "r²SCAN+rVV10 single point with band energies, 3 runs (9 atoms, 80 k-points, bands at 44 k-points): 5 to 7 s each on 16 vCPUs (AMD EPYC), summing to 18 s.", "Together these used 25 vCPU-minutes."]}}